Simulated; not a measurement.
{"formula": "Sc5As2Se", "space_group": "Pnma", "property": "surface energy and work function", "of": {"face": "(0 1 1)", "termination": "As, with Sc at 0.09 Å beneath it as cut"}, "method": {"name": "r²SCAN on a slab", "program": "dft", "known_error": "In our r²SCAN tests, work functions were 0.2 eV too low on average and up to 0.7 (37 faces of 16 crystals), and five elements' mean surface energies within 21% of measurement; compounds' are untested."}, "notes": ["The surface stress is rough: in our test on one face of a metal, it went from 0.8 to 1.9 N/m with the mesh and the thickness.", "The slab is bare and stoichiometric. A learned potential (PET-OMat) chose its cut and starting positions, from which r²SCAN relaxed it. A reconstruction may have been missed, and no other thickness was tried."], "values": {"surface_energy_J_per_m2": 0.93, "work_function_eV": 3.46, "tensile_surface_stress_averaged_over_directions_N_per_m": 1.4, "outer_atoms_move_out_from_slab_middle_A": {"As": -0.12}}, "structure": {"cell": {"a": 10.726, "b": 8.114, "c": 7.215}, "sites": [["Sc", "4c", 0.0025, 0.25, 0.0267], ["Sc", "4c", 0.2204, 0.25, 0.3414], ["Sc", "4c", 0.2936, 0.25, 0.85], ["Sc", "8d", 0.0704, 0.0542, 0.6914], ["As", "8d", 0.1729, 0.5078, 0.0664], ["Se", "4c", 0.4822, 0.25, 0.0852]], "relaxed_in": "r²SCAN", "starting_structure": "a calculated one from the Alexandria database", "slab": {"atoms": 64, "thickness_A": 10.8, "surface_cell": {"a": 10.73, "b": 10.86, "gamma": 90.0}}}, "ground_state": {"method": "r²SCAN", "program": "dft", "energy_above_hull_meV_per_atom": 32, "magnetic_order": "none"}, "notes_on_the_results": {"notes": ["The cut breaks 15.5 Sc–Sc (3.26 to 3.63 Å), 13.7 Sc–As (2.79 to 2.96 Å) and 10.3 Sc–Se (2.65 to 3.36 Å) bonds per nm², for the two new faces together."]}, "run_times": {"this_property": ["The learned potential PET-OMat, first guess at the structure, which DFT may not use (32 atoms): 9 s on 4 vCPUs (Intel Xeon).", "The learned potential PET-OMat, screening and relaxations of candidate slabs, 3 runs (at most 112 atoms): from 48 s (1 face) to 3.3 min (12 faces) on 16 vCPUs (AMD EPYC), summing to 5.8 min.", "r²SCAN relaxation in a fixed cell, 5 runs (cell with vacuum): from 81 s to 6.8 min (both of those: 64 atoms, 15 k-points, 6 steps) on 16 vCPUs (Intel Xeon), summing to 15 min.", "r²SCAN single point, 8 runs: from 63 s (32 atoms, 392 k-points) to 5.0 min (64 atoms, 28 k-points, cell with vacuum) on 16 vCPUs (Intel Xeon), summing to 15 min.", "r²SCAN single point (32 atoms, 390 k-points): 10 min on 4 vCPUs (Intel Xeon).", "Together these used 10 vCPU-hours.", "These runs were for 5 cuts of its faces together."]}}